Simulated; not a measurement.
{"formula": "MgHg2Cl6", "space_group": "P-1", "property": "band gap", "method": {"name": "HSE06, without phonons or spin–orbit coupling, but for the values that name the coupling", "program": "dft", "known_error": "In our tests on 150 semiconductors to which it gave 1 to 4 eV, HSE06 missed the measured gap by 0.3 eV on average, and was up to about 1 eV too narrow in ionic ones."}, "notes": ["The change that spin–orbit coupling makes to the gap is from HSE06 made self-consistent with it."], "structure": {"cell": {"a": 3.794, "b": 6.454, "c": 9.373, "alpha": 78.9, "beta": 84, "gamma": 86.33}, "sites": [["Mg", "1a", 0, 0, 0], ["Hg", "2i", 0.3537, 0.4263, 0.3198], ["Cl", "2i", 0.0399, 0.3744, 0.8488], ["Cl", "2i", 0.2539, 0.7555, 0.5075], ["Cl", "2i", 0.4467, 0.1001, 0.1491]], "relaxed_in": "r²SCAN+rVV10", "starting_structure": "a calculated one from the Alexandria database"}, "values": {"band_gap_eV": 3.79, "gap_type": "direct", "valence_top_at": "Γ", "conduction_bottom_at": "Γ", "least_direct_gap_eV": 3.79, "band_gap_with_spin_orbit_eV": 3.77, "least_direct_gap_with_spin_orbit_eV": 3.77}, "ground_state": {"method": "r²SCAN+rVV10", "program": "dft", "energy_above_hull_meV_per_atom": 35, "band_gap_eV": 2.96, "band_gap_with_spin_orbit_eV": 2.93, "magnetic_order": "none"}, "run_times": {"this_property": ["HSE06 single point with band energies (9 atoms, 48 k-points, bands at 6 k-points): 30 s on 16 vCPUs (Intel Xeon).", "HSE06 single point (9 atoms, 20 k-points): 8 s on 16 vCPUs (Intel Xeon).", "HSE06+SOC single point (9 atoms, 20 k-points): 51 s on 16 vCPUs (Intel Xeon).", "Together these used 24 vCPU-minutes."]}}